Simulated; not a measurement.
{"formula": "Ba6Sr2Ca", "space_group": "P2_1/m", "property": "magnetic moments under pressure", "method": {"name": "r²SCAN, from cells of slightly less and more volume with the shape and atoms relaxed, at 0 K", "program": "dft", "known_error": "In our tests of r²SCAN on three strongly magnetic metals, the net moment's fall with pressure was within 12% of the measured one in two of them, but three times too small in YFe₂, and in 29 crystals whose d ln m/d ln V was 1 or more, another meta-GGA found no magnetic order in half, and typically differed by a factor of two in the rest."}, "caution": "The crystal's structure or ground state is in some doubt; see the notes after the results.", "structure": {"cell": {"a": 11.818, "b": 7.111, "c": 13.395, "beta": 100.81}, "sites": [["Ba", "2e", 0.0518, 0.25, 0.0948], ["Ba", "2e", 0.0516, 0.25, 0.4219], ["Ba", "2e", 0.3829, 0.25, 0.6476], ["Ba", "2e", 0.3845, 0.25, 0.9808], ["Ba", "2e", 0.7238, 0.25, 0.542], ["Ba", "2e", 0.7258, 0.25, 0.8667], ["Sr", "2e", 0.3944, 0.25, 0.3137], ["Sr", "2e", 0.7252, 0.25, 0.204], ["Ca", "2e", 0.0601, 0.25, 0.7602]], "relaxed_in": "r²SCAN", "starting_structure": "a calculated one from the Alexandria database"}, "values": {"log_moment_slope_with_log_volume": -0.11, "hydrostatic_bulk_modulus_GPa": 9.9}, "ground_state": {"method": "r²SCAN", "program": "dft", "energy_above_hull_meV_per_atom": 0, "magnetic_order": "ferromagnetic", "kind_of_order_is_decided_in_this_method": false}, "notes_on_the_results": {"notes": ["With 2% less and more volume (steps of 0.02 in ln V), and the shape and atoms relaxed, in the same magnetic order, the pressure changes by +0.20 and −0.19 GPa, which is a bulk modulus of 9.9 GPa. Each 1% of volume changes a by 0.28%, b by 0.40% and c by 0.32%, and the angles too.", "The integral of the spin density's size, which is 0.69 μB per atom, changes by +0.19% when squeezed and by −0.23% when stretched, so d ln m/d ln V is −0.11. The net moment changes by −0.001 and 0.000 μB per formula unit.", "The remaining notes are on the crystal's structure and ground state.", "The crystal's relaxation began in space group C2/m with 9 atoms in the primitive cell, and didn't keep that symmetry.", "The magnetic order is undecided, since a rougher run with opposed spins, which are slight within the atomic spheres, ended near or below parallel spins and wasn't followed up. DFT often gives a metal weak moments that the real one lacks, so this one's may not be real."]}, "run_times": {"this_property": ["r²SCAN relaxation in a fixed cell, 11 runs (36 atoms, 40 k-points, spin-polarised): from 5.9 min (1 step) to 24 min (3 steps) on 16 vCPUs (Intel Xeon), summing to 2.8 h."]}}